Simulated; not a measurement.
{"formula": "SrTiNiP2", "space_group": "I-4m2", "property": "orbital make-up of the electronic states", "method": {"name": "r²SCAN, with Löwdin's projections of the states", "program": "our DFT code", "known_error": "In our tests on 61 crystals, our DFT code and VASP agreed within 0.05 eV on a centre and 1 point on a share nine times in ten, but another choice of orbitals often changes a share by 10 to 60% of itself, and typically moves a centre by 0.1 eV, or by 0.3 for an early metal's d and 0.7 for a metal's p."}, "notes": ["Our DFT code projects the states on free atoms' orbitals, made orthogonal by Löwdin's method, and our own script averages over energy, so counts and shares are approximate.", "A shell's centre is the mean energy of the middle 80% of its filled states, over all its element's atoms, and its marks are the means around their 10% and 90% points. Its count includes its share of the bonds, so a formally empty shell has one too.", "Energies are from the Fermi level, and states are counted down to −12 eV, or −17 for Ti 3d and P 3p. A shell may have gaps between its marks, so its centre is a mean and needn't be a level. Weight in a distant band can pull a mark far out, and the centre too.", "Densities of states are of both spins, and are converged to about 5%, except beside narrow peaks and in dips. Those at the Fermi level are averaged over about 0.1 eV, so beside a steep edge they take in its tail.", "The rest of the states lies in shells that aren't named, such as most elements' outer s, or in no orbital, as between the atoms. Most metals' empty p shells aren't projected on, so their neighbours' counts and shares take in part of that weight.", "The empty d shell of Sr is projected on for the shares, and not for the counts.", "The d shell of Sr is wide enough to take in part of the neighbours' states, so its weight at the Fermi level can be too high."], "caution": "The crystal's structure or ground state is in some doubt; see the notes after the results.", "structure": {"cell": {"a": 3.887, "c": 12.423}, "sites": [["Sr", "2a", 0, 0, 0], ["Ti", "2c", 0, 0.5, 0.25], ["Ni", "2d", 0, 0.5, 0.75], ["P", "4e", 0, 0, 0.3588]], "relaxed_in": "r²SCAN", "starting_structure": "a calculated one from the Alexandria database"}, "values": {"filled_shells": {"Ti 3d": {"electrons_per_atom": 3.0, "centre_eV": -2.64, "lower_mark_eV": -6.5, "upper_mark_eV": -0.7}, "Ni 3d": {"electrons_per_atom": 8.9, "centre_eV": -1.94, "lower_mark_eV": -3.8, "upper_mark_eV": -0.7}, "P 3p": {"electrons_per_atom": 4.2, "centre_eV": -3.67, "lower_mark_eV": -5.2, "upper_mark_eV": -1.6}}, "states_at_the_fermi_level_per_eV_per_atom": 0.099, "mean_states_per_eV_per_atom_in_ranges_from_the_fermi_level": {"−1.5 to 0 eV": 0.66, "−0.3 to 0 eV": 0.21, "0 to 0.3 eV": 0.21, "0 to 1.5 eV": 0.63}, "shares_at_the_fermi_level_percent": {"Ti 3d": 39, "Ni 3d": 39, "P 3p": 11, "Sr 4d": 6, "the rest": 4}, "states_at_the_fermi_level_per_eV_per_atom_of_its_element": {"Sr 4d": 0.031, "Ti 3d": 0.19, "Ni 3d": 0.19, "P 3p": 0.026}}, "ground_state": {"method": "r²SCAN", "program": "our DFT code", "energy_above_hull_meV_per_atom": 46, "magnetic_order": "none"}, "notes_on_the_results": {"notes": ["Within 1.5 eV of the Fermi level the density of states, per eV and atom and averaged over about 0.1 eV, is highest (1.10) at +0.55 eV. It stays above half of that from +0.33 to +0.83 eV. Within 1.5 eV of the Fermi level it is lowest (0.099) at the Fermi level.", "The remaining notes are on the crystal's structure and ground state.", "The ground state's bands, in r²SCAN, touch or overlap only slightly, and that functional can close a real gap."]}, "run_times": {"this_property": ["Our DFT code, r²SCAN single point with density of states, 2 runs (5 atoms, 10×10×10 k-mesh, 18×18×18 k-mesh for the density of states): 19 to 22 s each on 16 vCPUs (AMD EPYC).", "Of these, the runs added for the analysis of the shells (methods run: r²SCAN) used 5.9 vCPU-minutes.", "Of these, the runs added for the analysis of the Fermi level (methods run: r²SCAN) used 5.1 vCPU-minutes.", "A calculation may also rest on runs that weren't added for it."]}}